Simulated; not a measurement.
{"formula": "Pd4Se", "space_group": "P-42_1c", "property": "electron–phonon coupling and superconductivity", "method": {"name": "Harmonic phonons and their coupling to the electrons by linear response in r²SCAN, without spin–orbit coupling, and then the isotropic Eliashberg equations, with an assumed μ* of 0.13, the conventional value (arXiv:cond-mat/9604124), which we take at the phonons' root mean square energy", "program": "dft", "known_error": "In our tests on 39 superconductors it gave 0.3 to 5.5 times the measured transition temperature, and typically 1.3 times, on 20 its λ was typically 1.5 times the value inferred from experiment, and a few metals that hardly superconduct, or don't, got transitions of up to 12 K."}, "notes": ["The mesh of phonons stands for a supercell 11 Å wide. The electrons' smearing of 0.4 eV, with which the phonons were calculated, can hide a weak charge-density wave. For the sums over the Fermi surface, the phonons and their coupling were interpolated onto a much denser mesh.", "A transition temperature of zero means that none was found down to 0.1 K."], "values": {"electron_phonon_coupling_lambda": 0.3, "lambda_by_the_element_that_moves": {"Pd": 0.26, "Se": 0.04}, "three_lowest_branches_share_of_lambda_percent": 20, "most_strongly_coupled_share_of_the_zone_that_gives_half_of_lambda_percent": 45, "superconducting_temperature_K": 0.0, "superconducting_temperature_at_other_mu_star_K": {"0.10": 0, "0.16": 0}, "superconducting_temperature_anisotropic_K": 0.0, "sommerfeld_coefficient_with_phonon_enhancement_mJ_per_K2_per_mol_of_formula_units": 6.7, "states_of_both_spins_at_fermi_level_per_eV_per_atom": 0.44, "plasma_energy_eV": 2.6, "root_mean_square_fermi_speed_1e6_m_per_s": 0.31, "coupling_weighted_logarithmic_mean_phonon_energy_meV": 12, "coupling_weighted_root_mean_square_phonon_energy_meV": 14, "lambda_times_mean_square_phonon_energy_meV2": 60, "phonon_energy_below_which_half_of_lambda_lies_meV": 12, "highest_phonon_energy_meV": 27}, "measured": ["Measured: superconducting temperature 0.42 K."], "structure": {"cell": {"a": 5.272, "c": 5.691}, "sites": [["Pd", "8e", 0.1296, 0.2681, 0.3441], ["Se", "2a", 0, 0, 0]], "relaxed_in": "r²SCAN", "starting_structure": "a calculated one from the Materials Project"}, "ground_state": {"method": "r²SCAN", "program": "dft", "energy_above_hull_meV_per_atom": 0, "magnetic_order": "none"}, "notes_on_the_results": {"notes": ["With an eighth of the points on the mesh for the Fermi surface, λ comes out 8% lower. That is usually mostly the coarser mesh's own error, and no error bar. The full mesh's density of states is within 3% of the converged one. The phonons' own mesh wasn't refined. At q = (0, 0, 0.5), q = (0.5, 0, 0.5) and q = (0.5, 0.5, 0.5) in the reciprocal axes of the cell that is given, where a distortion would double the primitive cell, the phonons are merely interpolated, so an instability there could be missed."]}, "run_times": {"this_property": ["r²SCAN single point, 2 runs (10 atoms): 8 s (54 k-points) and 72 s (588 k-points) on 4 vCPUs.", "r²SCAN relaxation (10 atoms, 250 k-points, 2 steps): 55 s on 4 vCPUs (Intel Xeon).", "r²SCAN DFPT electron–phonon coupling with its ground state, Boltzmann resistivity and Eliashberg equations (10 atoms, 216 k-points, 8-point q-mesh, 4,096-point fine k- and q-mesh): 1.8 h on 60 vCPUs (Intel Xeon).", "Together these used 109 vCPU-hours."]}}